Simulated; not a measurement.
{"formula": "CaY2CBi", "space_group": "P4/mmm", "property": "Bader charges", "method": {"name": "r²SCAN, with Bader's analysis of the density", "program": "our DFT code", "known_error": "In our tests on over 100 crystals, our DFT code's and VASP's mean charges of an element differed by 0.01 e in the median, and by about 0.3 e at most, in perchlorates, where our DFT code's match a calculation with all the electrons."}, "notes": ["A Bader charge is not an oxidation state: in a salt it's usually smaller, and in an alloy it also counts how the atoms share the space.", "Our own script averages the atoms' charges, and gives any maximum of the density on a bond between two like atoms of a non-metal or metalloid to those atoms.", "Electrons between the atoms, as in an electride, count as an atom's unless the density has a maximum there.", "The values leave out spin–orbit coupling."], "structure": {"cell": {"a": 4.903, "c": 5.024}, "sites": [["Ca", "1a", 0, 0, 0], ["Y", "2e", 0, 0.5, 0.5], ["C", "1b", 0, 0, 0.5], ["Bi", "1c", 0.5, 0.5, 0]], "relaxed_in": "r²SCAN", "starting_structure": "a calculated one from the Alexandria database"}, "values": {"mean_charges_e": {"Ca": 1.32, "Y": 1.57, "C": -2.38, "Bi": -2.08}, "mean_basin_volumes_Å3": {"Ca": 14.1, "Y": 17.8, "C": 21.3, "Bi": 49.6}}, "ground_state": {"method": "r²SCAN", "program": "our DFT code", "energy_above_hull_meV_per_atom": 69, "magnetic_order": "none"}, "run_times": {"this_property": ["Our DFT code, r²SCAN single point with Bader charges (5 atoms, 686 k-points): 12 s on 4 vCPUs (AMD EPYC)."]}}